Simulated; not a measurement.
{"film": "hydrogenated amorphous silicon carbonitride (SiCN:H) with 39% H", "gas": "Kr", "method": "Plane-wave PAW DFT in VASP 6.6.1, at Γ, in fixed periodic cells with one neutral molecule or atom of the gas. The learned potential PET-MAD-S 1.6, with D3, proposed the sites and paths, and chose the optimiser's steps. Any structure here was then relaxed on r²SCAN+rVV10's own forces, with a cutoff of 400 eV and VASP's standard PAW datasets for most non-metals. Those settings also gave the vibrations, and leave multiple bonds such as N₂'s about 1% too long. Energies are single points at those structures, with more accurate datasets and a cutoff of 600 eV, in r²SCAN+rVV10, rev-vdW-DF2, PBE0-D3(BJ) and r²SCAN. The last lacks long-range dispersion, and any of them may prefer another site or path than the first's. Spin is assumed to be absent. Energies have no zero-point or thermal term, unless they say so.", "cells": "The film is modelled by 5 periodic cells, with no surface, which were chosen from 12 for a low energy and a wide gap. Each was built from chosen groups, with no dangling bond, by Wooten, Winer and Weaire's bond switching on our own rough springs, at a chosen 1.9 g/cm³, so its chemistry is assumed, and a deposited film has more defects. The learned potential PET-MAD-S 1.6 then relaxed each, with or without a brief anneal, and kept whichever of 50 or more local disturbances lowered it, and r²SCAN+rVV10 relaxed it to zero stress. This case tried 5 of them, with their atoms relaxed again in VASP.", "check_against_measurements": "This case has no verdict of its own. r²SCAN+rVV10's medians, with zero-point energy, were compared with measurements by marks that were set beforehand. Plain, melt-quenched amorphous SiO₂ passes, against silica glass. For He, Ne, H₂, O₂, Ar and N₂ the barriers to diffusion are off by 0.11 eV (14%) on average, and the permeabilities, at 200 to 1,000 °C, by a factor of 5. With Kr too, the permeabilities' activation energies are off by 0.16 eV (19%). Ar's barriers are too high, and O₂'s and N₂'s too low. SiO₂ of ordinary density that was built by bond switching is too open: its permeabilities are about 30 times too high, and their activation energies just miss their mark of 25%. A looser set of four barriers to diffusion, whose real films may differ from these cells, is off by 44%, and misses its mark of 35%. He's in amorphous ZrSiO₄ is within 1%, and water's is too low by under 10% in SiO₂ and by about a quarter in porous SiCOH, but H₂'s in hydrogenated carbon is six times too high. Against membranes that probably have pores or defects, with no mark, the activation energies of He and H₂ in SiC:H are six to eight times too high, and in the most methylated SiCOH, He's is about 20% too high and CO₂'s a third of the measured one. So a deposited film may pass a gas far more easily than these cells do.", "known_errors": "These are of the barrier to permeation in r²SCAN+rVV10, with percentages of the values' mean size. A case's cells scatter by 0.42 eV (37%) on average, as a standard deviation, so a median of five is itself rough. In cells of 22 films, nearly all of light elements, eight k-points or single points in a second code (our DFT code) each moved it by under 0.01 eV (under 1%) on average. Relaxing at the final settings moved it by 0.02 eV (1%), mostly through one cell that fell by a fifth. In the learned potential, eight copies of the cell with one molecule lowered it by 0.04 eV (3%) on average, and by up to 0.12 eV, in the 20 that converged. A harder search from another seed gave the same value, to 0.03 eV, in 24 of 28 cells, a lower one in two, a higher one in one, and no path in one. ", "film_alone": {"atoms_in_a_cell": {"Si": 36, "N": 22, "C": 28, "H": 54}, "density_g_per_cm3": 1.9, "median_gap_at_Γ_eV": {"r²SCAN+rVV10": 3.89, "rev-vdW-DF2": 3.31, "PBE0-D3(BJ)": 5.46, "r²SCAN": 3.99}}, "definitions": "A cell's path is the lowest that was found on which the gas can go on without end, in any one direction, through the periodic film. A window is a narrow place between two voids, and a top is a maximum of the energy along a path. The barrier to permeation is the highest top's energy minus the free gas's, and is negative where the whole path lies below that. The barrier to diffusion is that top's energy minus the cell's lowest site's, for a gas that has come to equilibrium among the sites. The gas has to stay whole, with no new covalent bond, though it may bind to a metal's ion, and H₂O, NH₃, HF and H₂ to any cation. Nothing here includes pinholes, cracks, grain boundaries, pores wider than a cell or transport after a reaction, any of which can carry far more in a real film. The potential searched the windows, dropping any hop in which the gas reacts, and it alone shows that a path joins up. DFT converged those of its tops that could be the highest, and their rivals, and then relaxed to both sides of the highest. A ring is a loop of the film's bonds at that top. The gas is followed in straight lines from the top to the minima on both sides, and may cross the smallest ring well before or after the top, which counts only if that ring is still whole. A larger ring is also named if one was found around the gas at the top. A top's lowest vibration is taken for the one along the path, and is left out. The gas's vibrations are harmonic, with the film held. One whose force constant is negative or under 0.05 eV/Å² is listed as soft, and is raised to that wherever it's used. The film's strain energy is that of its atoms as they stand, with the gas taken away, minus the relaxed film's. Two of the film's atoms count as bonded up to 0.33 Å beyond their covalent radii's sum, but not a metal to a metal, Si or Ge, nor two cations that only share an edge. A bond is listed as broken or made only if their distance also changes by more than 0.5 Å.", "cells_with_a_value": 5, "median_barrier_to_permeation_eV": {"r²SCAN+rVV10": 0.92, "rev-vdW-DF2": 1.0, "PBE0-D3(BJ)": 0.84, "r²SCAN": 1.2}, "methods_with_dispersion_agree_on_that": {"on_the_sign": true, "spread_eV": 0.16, "as_a_percent_of_r²SCAN+rVV10's": 17}, "median_barrier_to_diffusion_eV": {"r²SCAN+rVV10": 1.06, "rev-vdW-DF2": 1.03, "PBE0-D3(BJ)": 1.01, "r²SCAN": 1.07}, "r²SCAN+rVV10's_medians_with_the_gas's_zero-point_energy_eV": {"permeation": 0.94, "diffusion": 1.07}, "rough_permeability": {"about": "By transition-state theory at each cell's highest top alone: (kT/h) × (q_top/q_gas) × exp(−E/kT) × L²/(3V) ÷ RT. E is the barrier to permeation with no zero-point energy, L the path's repeat and V the cell's volume. q_top is the partition function of the gas's vibrations there, less the lowest, and q_gas the free ideal gas's in a unit volume, both from the bottoms of their wells. Every method takes r²SCAN+rVV10's vibrations. For a dilute gas, the flux through a film is this times the difference in pressure, divided by the thickness. It leaves out other paths and tops, tunnelling, the film's own motion and any change in the film on heating. It's therefore uncertain by a power of ten at best, and by many where the barrier is high, the film is cold or the cells differ.", "median_log10_of_mol_per_m_s_Pa": {"25 °C": {"r²SCAN+rVV10": -30.1, "rev-vdW-DF2": -31.5, "PBE0-D3(BJ)": -28.8, "r²SCAN": -34.8}, "200 °C": {"r²SCAN+rVV10": -24.3, "rev-vdW-DF2": -25.1, "PBE0-D3(BJ)": -23.5, "r²SCAN": -27.2}, "400 °C": {"r²SCAN+rVV10": -21.3, "rev-vdW-DF2": -21.9, "PBE0-D3(BJ)": -20.7, "r²SCAN": -23.3}}, "r²SCAN+rVV10's_in_each_cell": {"25 °C": [-19.3, -30.1, -30.1, -30.3, -52.8], "200 °C": [-17.3, -24.3, -24.3, -24.3, -38.6], "400 °C": [-16.3, -21.3, -21.3, -21.3, -31.4]}}, "by_cell": {"cell 1": {"search": "The potential tried 71 windows and relaxed 12 hops among 20 sites, in 8,058 force calls. The path repeats after 11.6 Å. DFT was run at 1 of its 4 tops, and at 0 of rival paths.", "highest_top": {"energy_above_the_free_gas_eV": {"r²SCAN+rVV10": 0.3, "rev-vdW-DF2": 0.33, "PBE0-D3(BJ)": 0.29, "r²SCAN": 0.55}, "r²SCAN+rVV10": {"zero-point_energy_above_the_free_gas's_eV": 0.01, "gas's_wavenumbers_per_cm": [60, 100], "nearest_contacts_Å": "Kr···H 2.72, Kr···H 2.74, Kr···H 2.76, Kr···H 2.91, Kr···H 3.01, Kr···H 3.10", "gas's_Bader_charge": 0.0, "from_its_centre_to_the_untouched_film's_nearest_atom_Å": 1.69, "film's_largest_move_Å": "H 1.42", "film's_strain_energy_eV": 0.32, "film's_bonds_changed": "none", "film's_atoms_within_4_Å_of_that_centre": "H 2.18 -1.31 0.96; H -1.82 0.07 -2.05; H -2.04 1.83 0.33; H 0.84 -2.05 1.88; H 2.28 1.92 -0.43; H -1.97 -2.29 -0.73; H 2.08 1.93 1.33; C 1.78 -2.24 1.35; H 1.07 2.98 0.31; C 2.08 2.56 0.43; H 0.10 -3.02 -1.41; H -0.49 2.31 -2.54; C -2.70 2.14 -0.49; Si -3.12 0.64 -1.61; H 3.33 -1.06 -1.01; H -3.24 -0.78 1.78; Si -3.33 -2.16 -0.16; N 0.34 -3.87 -0.90"}}, "barrier_to_diffusion_eV": {"r²SCAN+rVV10": 0.6, "rev-vdW-DF2": 0.63, "PBE0-D3(BJ)": 0.6, "r²SCAN": 0.62}, "the_step_across_that_top_in_r²SCAN+rVV10": {"gas's_move_Å": 7.9, "film's_largest_move_Å": 0.1, "smallest_ring_found_that_the_gas_passes_through": "Si₁₂C₆N₆", "top_above_the_minima_on_its_two_sides,_at_the_relaxations'_settings_eV": [0.59, 0.6]}}, "cell 2": {"search": "The potential tried 71 windows and relaxed 15 hops among 18 sites, in 10,151 force calls. The path repeats after 11.3 Å. DFT was run at 1 of its 6 tops, and at 1 of rival paths.", "highest_top": {"energy_above_the_free_gas_eV": {"r²SCAN+rVV10": 0.92, "rev-vdW-DF2": 1.02, "PBE0-D3(BJ)": 0.84, "r²SCAN": 1.17}, "r²SCAN+rVV10": {"it_is": "a converged saddle", "zero-point_energy_above_the_free_gas's_eV": 0.02, "gas's_wavenumbers_per_cm": [100, 140], "nearest_contacts_Å": "Kr···H 2.51, Kr···H 2.51, Kr···H 2.55, Kr···H 2.69, Kr···H 2.74, Kr···H 2.78", "gas's_Bader_charge": 0.0, "from_its_centre_to_the_untouched_film's_nearest_atom_Å": 1.66, "film's_largest_move_Å": "H 2.79", "film's_strain_energy_eV": 0.53, "film's_bonds_changed": "none", "film's_atoms_within_4_Å_of_that_centre": "H 0.47 -1.36 2.05; H 1.12 1.89 -1.21; H -1.72 -1.78 0.61; H 0.16 1.88 1.91; H -0.47 -2.69 -0.19; H 0.84 0.75 -2.55; H 1.45 0.77 2.36; C 0.78 1.80 -2.23; C -1.56 -2.60 -0.10; H -1.93 1.69 -1.68; C 1.22 1.83 2.20; H 1.79 2.18 1.34; H -1.26 -1.42 -2.57; C 0.06 -1.80 2.96; Si -2.29 -2.07 -1.70; H -0.99 -1.51 3.04; Si -0.96 2.38 -2.58; H -3.29 -1.03 -1.36; H 1.98 -3.25 0.45; H 0.38 3.79 0.40; H 1.47 2.34 -2.88; H 2.80 -1.23 2.57"}}, "barrier_to_diffusion_eV": {"r²SCAN+rVV10": 1.18, "rev-vdW-DF2": 1.25, "PBE0-D3(BJ)": 1.11, "r²SCAN": 1.18}, "the_step_across_that_top_in_r²SCAN+rVV10": {"gas's_move_Å": 5.7, "film's_largest_move_Å": 0.2, "smallest_ring_found_that_the_gas_passes_through": "Si₁₃C₁₀N₃", "top_above_the_minima_on_its_two_sides,_at_the_relaxations'_settings_eV": [1.19, 1.03]}}, "cell 3": {"search": "The potential tried 71 windows and relaxed 14 hops among 18 sites, in 8,879 force calls. The path repeats after 11.1 Å. DFT was run at 1 of its 5 tops, and at 0 of rival paths.", "highest_top": {"energy_above_the_free_gas_eV": {"r²SCAN+rVV10": 0.92, "rev-vdW-DF2": 1.0, "PBE0-D3(BJ)": 0.78, "r²SCAN": 1.2}, "r²SCAN+rVV10": {"it_is": "a converged saddle", "zero-point_energy_above_the_free_gas's_eV": 0.02, "gas's_wavenumbers_per_cm": [100, 150], "nearest_contacts_Å": "Kr···H 2.26, Kr···H 2.42, Kr···H 2.50, Kr···H 2.73, Kr···H 2.83, Kr···C 2.96", "gas's_Bader_charge": 0.0, "from_its_centre_to_the_untouched_film's_nearest_atom_Å": 2.0, "film's_largest_move_Å": "H 0.56", "film's_strain_energy_eV": 0.39, "film's_bonds_changed": "none", "film's_atoms_within_4_Å_of_that_centre": "H -2.01 0.36 0.98; H -0.49 1.18 -2.06; H 2.16 -0.62 1.10; H 2.52 -0.86 -0.60; H -0.75 -2.66 0.60; C 2.62 -1.32 0.39; H -0.03 -2.17 2.15; C 0.04 -2.89 1.32; C -2.85 0.08 1.61; N 1.32 3.11 0.46; Si -1.56 2.19 -2.11; N -1.61 3.02 -0.48; Si 1.73 -2.97 0.54; H -2.88 -1.02 1.69; H 0.03 1.84 3.06; H 2.36 1.53 -2.24; H -3.14 0.51 -1.79; H -2.39 -2.56 -1.35; H -1.60 -0.55 -3.36; Si -0.04 3.74 -0.44; H 0.36 3.34 -1.79; H -0.94 -3.23 -2.13"}}, "barrier_to_diffusion_eV": {"r²SCAN+rVV10": 0.95, "rev-vdW-DF2": 0.96, "PBE0-D3(BJ)": 0.84, "r²SCAN": 0.95}, "the_step_across_that_top_in_r²SCAN+rVV10": {"gas's_move_Å": 5.5, "film's_largest_move_Å": 2.2, "smallest_ring_found_that_the_gas_passes_through": "Si₁₂C₁₀N₂", "top_above_the_minima_on_its_two_sides,_at_the_relaxations'_settings_eV": [0.49, 0.84]}}, "cell 4": {"search": "The potential tried 73 windows and relaxed 24 hops among 20 sites, in 16,115 force calls. The path repeats after 11.6 Å. DFT was run at 1 of its 6 tops, and at 2 of rival paths.", "highest_top": {"energy_above_the_free_gas_eV": {"r²SCAN+rVV10": 0.93, "rev-vdW-DF2": 0.92, "PBE0-D3(BJ)": 0.87, "r²SCAN": 1.2}, "r²SCAN+rVV10": {"it_is": "a converged saddle", "zero-point_energy_above_the_free_gas's_eV": 0.02, "gas's_wavenumbers_per_cm": [110, 140], "nearest_contacts_Å": "Kr···H 2.51, Kr···H 2.64, Kr···H 2.65, Kr···H 2.69, Kr···H 2.71, Kr···H 2.76", "gas's_Bader_charge": 0.0, "from_its_centre_to_the_untouched_film's_nearest_atom_Å": 1.09, "film's_largest_move_Å": "H 1.75", "film's_strain_energy_eV": 0.57, "film's_bonds_changed": "none", "film's_atoms_within_4_Å_of_that_centre": "H -2.38 -0.71 -0.35; H 0.13 0.61 2.57; H 2.19 -0.63 1.34; H 0.21 2.12 1.64; H 2.22 -0.88 -1.27; H -0.12 -0.35 -2.73; H 1.42 -2.32 -0.63; H 0.87 -1.65 -2.15; C -0.28 1.62 2.48; C 1.76 -1.83 -1.55; N -1.67 2.17 -1.73; C -3.23 -0.08 -0.62; N -1.04 -0.39 -3.16; Si -2.97 1.73 -0.60; Si -2.17 1.67 2.37; C 3.07 -1.03 1.86; Si -1.80 1.17 -3.21; C -3.22 0.11 2.36"}}, "barrier_to_diffusion_eV": {"r²SCAN+rVV10": 1.06, "rev-vdW-DF2": 1.03, "PBE0-D3(BJ)": 1.01, "r²SCAN": 1.07}, "the_step_across_that_top_in_r²SCAN+rVV10": {"gas's_move_Å": 4.8, "film's_largest_move_Å": 1.9, "smallest_ring_found_that_the_gas_passes_through": "Si₁₃C₇N₆", "top_above_the_minima_on_its_two_sides,_at_the_relaxations'_settings_eV": [1.06, 0.84]}}, "cell 5": {"search": "The potential tried 72 windows and relaxed 18 hops among 18 sites, in 13,209 force calls. The path repeats after 11.6 Å. DFT was run at 2 of its 3 tops, and at 1 of rival paths.", "highest_top": {"energy_above_the_free_gas_eV": {"r²SCAN+rVV10": 2.25, "rev-vdW-DF2": 2.26, "PBE0-D3(BJ)": 2.14, "r²SCAN": 2.54}, "r²SCAN+rVV10": {"it_is": "a converged saddle", "zero-point_energy_above_the_free_gas's_eV": 0.02, "gas's_wavenumbers_per_cm": [140, 180], "nearest_contacts_Å": "Kr···H 2.40, Kr···H 2.45, Kr···H 2.54, Kr···H 2.59, Kr···N 2.74, Kr···H 2.75", "gas's_Bader_charge": 0.0, "from_its_centre_to_the_untouched_film's_nearest_atom_Å": 1.34, "film's_largest_move_Å": "H 2.40", "film's_strain_energy_eV": 1.3, "film's_bonds_changed": "none", "film's_atoms_within_4_Å_of_that_centre": "H -0.46 -2.27 0.65; H -2.37 0.49 0.35; H 1.33 2.16 0.12; H 2.33 0.67 -0.90; N 0.26 -2.73 0.11; H 2.64 -0.75 0.14; C -2.50 1.46 -0.13; C 2.81 -0.30 -0.85; C 0.67 2.88 0.62; Si -1.26 2.77 0.40; H -1.44 -0.48 -2.68; H -2.32 -1.80 -1.40; H 1.05 1.37 -2.77; H -1.65 1.49 2.43; H -1.05 1.19 -3.04; H 0.98 0.51 3.26; Si -0.20 -3.11 -1.54; C -1.87 0.46 -2.99; H 2.28 -1.71 2.20; C -1.38 2.55 2.29; Si 2.51 -1.45 -2.30; Si 0.48 2.81 2.47; N 1.07 -2.50 -2.66; Si -3.14 1.25 -1.85; H 2.42 1.35 2.70; H -3.38 1.86 0.39; C -2.06 -2.81 -1.76; C 1.52 1.46 3.31"}}, "barrier_to_diffusion_eV": {"r²SCAN+rVV10": 2.58, "rev-vdW-DF2": 2.6, "PBE0-D3(BJ)": 2.48, "r²SCAN": 2.62}, "the_step_across_that_top_in_r²SCAN+rVV10": {"gas's_move_Å": 4.5, "film's_largest_move_Å": 2.1, "smallest_ring_found_that_the_gas_passes_through": "our search found none, but can miss a large one", "top_above_the_minima_on_its_two_sides,_at_the_relaxations'_settings_eV": [2.25, 0.29]}}}, "run_times": ["r²SCAN+rVV10 relaxation and vibrations of the free gas, in VASP (1 atoms): 47 s on 16 vCPUs (AMD EPYC).", "single points in r²SCAN+rVV10, then rev-vdW-DF2, then r²SCAN, then PBE0-D3(BJ), in VASP, 16 runs (1 to 141 atoms): 177 to 1,270 s each on 16 vCPUs (AMD EPYC, Intel Xeon).", "r²SCAN+rVV10 relaxation of the film alone, in VASP, 10 runs (140 atoms): 214 to 907 s each on 16 vCPUs (AMD EPYC, Intel Xeon).", "the search for sites and paths with the learned potential PET-MAD-S 1.6, 5 runs (141 atoms): 1,980 to 3,365 s each on 16 vCPUs (AMD EPYC).", "r²SCAN+rVV10 relaxation of the gas at a site, in VASP, 18 runs (141 atoms): 144 to 431 s each on 16 vCPUs (AMD EPYC, Intel Xeon).", "r²SCAN+rVV10 search for the saddle at a top, in VASP, 10 runs (141 atoms): 266 to 2,543 s each on 16 vCPUs (AMD EPYC, Intel Xeon).", "r²SCAN+rVV10 relaxations from both sides of the highest top, in VASP, 5 runs (141 atoms): 1,157 to 1,700 s each on 16 vCPUs (AMD EPYC, Intel Xeon).", "single points in r²SCAN+rVV10, in VASP, 10 runs (140 atoms): 171 to 328 s each on 16 vCPUs (AMD EPYC, Intel Xeon).", "r²SCAN+rVV10 vibrations of the gas in the held film, in VASP, 10 runs (141 atoms): 301 to 604 s each on 16 vCPUs (AMD EPYC, Intel Xeon)."]}